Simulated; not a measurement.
{"formula": "BeTe", "space_group": "P6_3mc", "property": "point defect", "of": {"defect": "interstitial Te"}, "method": {"name": "HSE06 supercell at one k-point, with the atoms held where r²SCAN left them after a search in PBEsol, and corrected for its size", "program": "VASP 6.6.1, with our DFT code for the band gap and the permittivities, and pydefect 0.10.1 for the correction"}, "notes": ["Charges from +2 to −2 were calculated, in a supercell of 48 atoms whose images lie 10.3 Å apart. There, at one mean-value k-point, away from Γ, VASP relaxed 20 defect structures with PBEsol, and then, with r²SCAN, the best at each charge that the defect held. A relaxation stops, often at its first step in the second functional, once it is predicted to gain under 4 meV more in the first or 8 meV in the second, and that gain is counted. One that runs out of steps may have up to 50 meV left. The size correction (after Kumagai and Oba) uses a static permittivity of 7.9 to 8.3 by axis.", "Each charge's spin was chosen at a k-point that splits degenerate levels, and in PBEsol unless another came close there, so a higher one may be the true one. Only the nearest neighbours are listed, so longer bonds may be left out.", "The remaining notes are on the crystal's structure and ground state.", "The gap in r²SCAN is typically 20 to 30% too narrow, by our tests.", "With spin–orbit coupling a gap in r²SCAN is usually too narrow, so it needn't be nearer the real one than the gap without."], "caution": "Some of these results are doubtful; see the notes after them.", "values": {"host_band_gap_eV": 2.92, "stable_charges": [2, 1, 0, -2], "transition_levels": [{"charges": "+2/+1", "above_valence_band_eV": 0.07, "below_conduction_band_eV": 2.85}, {"charges": "+1/0", "above_valence_band_eV": 0.17, "below_conduction_band_eV": 2.75}, {"charges": "0/-2", "above_valence_band_eV": 2.3, "below_conduction_band_eV": 0.61}]}, "structure": {"cell": {"a": 3.987, "c": 6.582}, "sites": [["Be", "2b", "1/3", "2/3", 0], ["Te", "2b", "1/3", "2/3", 0.3736]], "relaxed_in": "r²SCAN", "starting_structure": "a calculated one from the Materials Project"}, "ground_state": {"method": "r²SCAN", "program": "our DFT code", "energy_above_hull_meV_per_atom": 6, "magnetic_order": "none"}, "notes_on_the_results": {"notes": ["VASP then ran HSE06 on five of the defect's structures and on the perfect cell, with the atoms held. Those are the states that were stable in r²SCAN or might become so, and the hybrid hasn't tested any other charge. The valence-band top is the perfect cell's highest level, moved by r²SCAN's step from its k-point to the true top, and the gap of 2.9 eV is HSE06's by our DFT code. These values leave out spin–orbit coupling, which narrows the ground state's gap by 0.29 eV.", "As the Fermi level rises through the gap, the defect's charge goes from +2 to +1, then 0, then −2. (+2/+1) lies 0.07 eV above the valence-band top and 2.85 eV below the conduction-band bottom. (+1/0) lies 0.17 eV above the valence-band top and 2.75 eV below the conduction-band bottom. (0/−2) lies 2.30 eV above the valence-band top and 0.61 eV below the conduction-band bottom. It takes more than one electron at once (negative U), and there the charge −1 lies 0.19 eV higher.", "Counting from the valence-band top, the study from r²SCAN's energies, in the same gap, has (+2/+1) at 0.10 eV; (+1/0) at 0.26 eV; (0/−2) at 2.31 eV.", "At a charge of −2, it has 3 Be at 2.36 Å, and 3 Te atoms have moved 0.7 Å away from it. At a charge of 0, it has 2 Be at 2.31 to 2.39 Å and 1 Te at 2.64 Å, and one Te atom has moved 1.4 Å away from it. At a charge of +1, with one unpaired electron and 56% of the atoms' spin on two Te, it has 2 Be at 2.33 to 2.61 Å and 1 Te at 2.65 Å, and one Te atom has moved 1.3 Å away from it. At a charge of +2, it has 1 Be at 2.34 Å and 2 Te at 2.76 to 2.79 Å, and one Be atom has moved 1.6 Å away from it.", "That near the valence-band top, and at so high a charge, (+2/+1) may not lie in the gap at all, given the error of the correction for the cell's size.", "The charge +1 is stable by only 0.05 eV, which is within this method's error, so it may not be stable at all. HSE06 often makes so wide a gap too narrow, by a few tenths of an eV or, in the widest, by over 2 eV, so levels may lie further from one edge or both than is given, and one just inside the true gap may be missed.", "The remaining notes are on the crystal's structure and ground state.", "The crystal lies 6 meV per atom above another structure of this formula, one from the Materials Project in space group F-43m."], "on_the_method": {"known_error": "This sort of defect wasn't checked systematically, but donors' levels deeper than 0.1 eV were 0.3 eV from measured ones on average, and anion vacancies' 0.5 eV."}}, "run_times": {"this_property": ["Our DFT code, r²SCAN single point (4 atoms, 144 k-points): 3 s on 4 vCPUs (AMD EPYC).", "Our DFT code, HSE06 single point (4 atoms, 144 k-points): 9 s on 16 vCPUs (AMD EPYC).", "Our DFT code, r²SCAN single point with band energies (4 atoms, 320 k-points, bands at 4 k-points): 8 s on 4 vCPUs (AMD EPYC).", "Our DFT code, r²SCAN DFPT Γ-point phonons, permittivity and Born charges with their ground state (4 atoms, 144 k-points, 600-point k-mesh for the density and further k-points of its own for the field's response): 31 s on 4 vCPUs (AMD EPYC).", "pydefect, finite-size charge corrections, 25 runs: 2 to 3 s each on 4 vCPUs, summing to 65 s.", "Its runs, timed or not, include those on the perfect crystal, and the semilocal search for the defect's structures."]}}